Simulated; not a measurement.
{"formula": "Al(OH)2Br·2H2O", "space_group": "C2/c", "property": "surface energy and band edges", "of": {"face": "(1 0 0)", "termination": "half a plane of H, with half a plane of H at 0.14 Å and O at 0.86 Å beneath it as cut"}, "method": {"name": "r²SCAN+rVV10 on a slab, with HSE06 for the band edges that are marked so", "program": "dft", "known_error": "In our tests on ten faces, ionisation energies were on average 0.4 eV off in HSE06 and 0.8 in r²SCAN, and up to 1.1 and 1.7 too low (MgO), and seven faces' affinities 0.3 and 0.4 eV off on average, and up to 0.9 and 1.2; the surface energy is untested."}, "notes": ["The band edges are the crystal's own, and leave out the face's states in the gap.", "Layers, chains or molecules can stay where the learned potential left them, with forces under the limit, so the outer atoms' moves are unsure.", "The cut isn't flat, but goes round some atoms.", "The slab is bare and stoichiometric. A learned potential (PET-OMat) chose its cut and starting positions, from which r²SCAN+rVV10 relaxed it, with its middle held. A reconstruction may have been missed.", "The remaining notes are on the crystal's structure and ground state.", "The gap in r²SCAN+rVV10 is typically 20 to 30% too narrow, by our tests."], "values": {"surface_energy_J_per_m2": 0.3, "ionisation_energy_eV": 6.56, "electron_affinity_eV": 1.12, "ionisation_energy_hse06_eV": 7.05, "electron_affinity_hse06_eV": 0.75, "gap_at_face_eV": 5.06, "filled_surface_states_above_valence_top_eV": 0.38, "tensile_surface_stress_averaged_over_directions_N_per_m": 0.0, "outer_atoms_move_out_from_slab_middle_A": {"H": -0.03}}, "structure": {"cell": {"a": 9.068, "b": 13.168, "c": 5.142, "beta": 122.93}, "sites": [["Al", "4e", 0, 0.0502, 0.25], ["O", "8f", 0.1312, 0.0403, 0.6764], ["O", "8f", 0.1448, 0.1639, 0.2708], ["H", "8f", 0.0902, 0.2162, 0.1094], ["H", "8f", 0.2386, 0.0741, 0.8271], ["H", "8f", 0.2576, 0.1493, 0.2962], ["Br", "4e", 0, 0.6553, 0.25]], "relaxed_in": "r²SCAN+rVV10", "starting_structure": "a measured one from the Crystallography Open Database", "slab": {"atoms": 120, "thickness_A": 19.0, "surface_cell": {"a": 5.14, "b": 13.17, "gamma": 90.0}}}, "ground_state": {"method": "r²SCAN+rVV10", "program": "dft", "energy_above_hull_meV_per_atom": 3, "magnetic_order": "none"}, "notes_on_the_results": {"notes": ["The cut breaks only long contacts and hydrogen bonds, 5.9 H–Br (2.34 Å) and 5.9 H···Br (2.43 Å) per nm², for the two new faces together."]}, "run_times": {"this_property": ["The learned potential PET-OMat, first guess at the structure, which DFT may not use (24 atoms): 8 s on 4 vCPUs (AMD EPYC).", "The learned potential PET-OMat, screening and relaxations of candidate slabs, 3 runs (at most 128 atoms): from 3.0 min (1 face) to 15 min (14 faces) on 16 vCPUs (AMD EPYC), summing to 22 min.", "r²SCAN+rVV10 relaxation in a fixed cell, 6 runs (cell with vacuum): from 22 s (48 atoms, 12 k-points, 5 steps) to 64 s (72 atoms, 8 k-points, 7 steps) on 16 vCPUs, summing to 4.2 min.", "r²SCAN+rVV10 single point, 9 runs (cell with vacuum): from 4 s (48 atoms, 6 k-points) to 42 s (120 atoms, 8 k-points) on 16 vCPUs, summing to 2.6 min.", "r²SCAN+rVV10 single point, 3 runs (24 atoms): from 13 s to 21 s (both of those: 48 k-points) on 4 vCPUs (Intel Xeon), summing to 48 s.", "r²SCAN+rVV10 single point with band energies, 3 runs (cell with vacuum): from 45 s (72 atoms, 12 k-points, bands at 29 k-points) to 1.8 min (120 atoms, 8 k-points, bands at 18 k-points) on 16 vCPUs (Intel Xeon), summing to 3.3 min.", "r²SCAN+rVV10 single point with band energies, 2 runs (24 atoms, bands at 1 k-point): 8 s (24 k-points) and 9 s (36 k-points) on 4 vCPUs (Intel Xeon).", "HSE06 single point with band energies (24 atoms, 24 k-points, bands at 3 k-points): 6 s on 16 vCPUs (AMD EPYC).", "HSE06 single point, 3 runs (cell with vacuum): from 44 s (48 atoms, 6 k-points) to 64 s (72 atoms, 3 k-points) on 16 vCPUs (Intel Xeon), summing to 2.6 min.", "Together these used 9.4 vCPU-hours.", "These runs were for 3 cuts of its faces together."]}}